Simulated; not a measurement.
{"formula": "HgCdBr3", "space_group": "C2/m", "property": "spin–orbit splittings at the band edges", "method": {"name": "r²SCAN with spin–orbit coupling", "program": "dft", "known_error": "In our tests on 11 semiconductors with no atom heavier than tellurium, r²SCAN's split-off energies were typically 5% under the measured ones (in Carrier and Wei, arXiv:cond-mat/0403409), while its gaps are usually too narrow, and its spin splittings have had only one test against measurement (Sakano et al., arXiv:1205.3005)."}, "notes": ["The bands, and so the gap, were made self-consistent with spin–orbit coupling, with no atom moved.", "The crystal has an inversion, which with time reversal keeps every level twofold, so no band's spins are split.", "Coordinates of k are in the reciprocal axes of the conventional cell.", "The remaining notes are on the crystal's structure and ground state.", "The gap of a halide in r²SCAN+rVV10 is typically 25 to 35% too narrow, by our tests."], "structure": {"cell": {"a": 12.283, "b": 5.664, "c": 8.435, "beta": 96.27}, "sites": [["Hg", "4i", 0.0949, 0, 0.4482], ["Cd", "4i", 0.3568, 0, 0.0616], ["Br", "4i", 0.1474, 0, 0.9252], ["Br", "4i", 0.2915, 0, 0.3704], ["Br", "4i", 0.4409, 0, 0.7762]], "relaxed_in": "r²SCAN+rVV10", "starting_structure": "a calculated one from the Alexandria database"}, "values": {"r²SCAN_gap_without_the_coupling_eV": 2.86, "r²SCAN_gap_with_the_coupling_eV": 2.84, "valence_top_at": "zone-boundary point k = (1, 0, −0.5)", "conduction_bottom_at": "zone-boundary point k = (1, 0, −0.5)", "valence_spin_splitting_meV": 0, "valence_spin_splitting_coefficient_α_eV_Å": 0, "conduction_spin_splitting_meV": 0, "conduction_spin_splitting_coefficient_α_eV_Å": 0}, "ground_state": {"method": "r²SCAN+rVV10", "program": "dft", "energy_above_hull_meV_per_atom": 30, "magnetic_order": "none"}, "notes_on_the_results": {"notes": ["Without the coupling, neither edge is a threefold level that lies clear of the other bands, so no split-off energy is given."]}, "run_times": {"this_property": ["r²SCAN single point, 2 runs (10 atoms): 14 s (36 k-points) and 39 s (162 k-points) on 4 vCPUs (Intel Xeon).", "r²SCAN single point with band energies (10 atoms, 36 k-points, bands at 86 k-points): 4 s on 16 vCPUs (AMD EPYC).", "r²SCAN single point with band energies (10 atoms, 36 k-points, bands at 41 k-points): 21 s on 4 vCPUs (Intel Xeon).", "r²SCAN+SOC single point with band energies (10 atoms, 36 k-points, with a search for the band edges over many further k-points): 18 s on 16 vCPUs (Intel Xeon).", "Together these used 11 vCPU-minutes."]}}